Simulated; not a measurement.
{"formula": "RbWO(P2O7)", "space_group": "P2_1/c", "property": "electronic permittivity and Born charges", "method": {"name": "HSE06 perturbation theory, with the ions held, on the structure from r²SCAN+U (U = 3 eV on W), in its magnetic order", "program": "dft", "known_error": "In our tests of HSE06 on 15 magnetic insulators, beside four in which it gave no value or didn't finish, the electronic permittivity was typically 6% from the measured one, and no crystal's mean error was much over 10%, except in two compounds of Eu, whose values were 20 and 51% too high, but no tested crystal had a moment on a 4d or 5d metal."}, "notes": ["The indices and the reflectance, at normal incidence, hold well below the gap and above the vibrations, and the polarisability is by Clausius and Mossotti's relation. A single permittivity is a mean over directions, and the single index and the reflectance follow from the mean electronic permittivity. The principal indices are listed lowest first, and the birefringence is their spread.", "Tensors have x along a and y in the plane of a and b, and a Born tensor is that of the atom at its site's listed position, with a row for each direction of the field. An element's sites are numbered in the structure's order.", "The structure's stability wasn't tested in HSE06.", "The values leave out spin–orbit coupling.", "The remaining notes are on the crystal's structure and ground state.", "The gap in r²SCAN+U may be too narrow, but a U on Mo or W can also open a gap in a crystal that is really a metal.", "The magnetic orders were compared without spin–orbit coupling, which is strong on W, and can change which is lowest.", "r²SCAN+U can choose the wrong magnetic order, or give one to a crystal that really has none.", "A U can give moments to a compound with one d electron that really has none, as it does the metal SrVO₃, and VO₂, whose ions really pair."], "caution": "The crystal's structure or ground state is in some doubt; see the notes after the results.", "values": {"electronic_permittivity": 2.67, "refractive_index": 1.63, "principal_refractive_indices": [1.618, 1.625, 1.659], "birefringence": 0.042, "reflectance_below_the_gap": 0.058, "electronic_polarisability_Å3_per_formula_unit": 15.3, "electronic_permittivity_tensor": [[2.75, 0, -0.03], [0, 2.64, 0], [-0.03, 0, 2.62]], "born_charges_e": [{"site": "Rb", "mean": 1.33, "tensor": [[1.21, 0.02, -0.04], [0.01, 1.35, 0.16], [-0.07, 0.08, 1.42]]}, {"site": "W", "mean": 5.02, "tensor": [[5.54, 0.41, 0.16], [-0.44, 4.73, 0.26], [-0.39, 0.24, 4.79]]}, {"site": "P1", "mean": 3.92, "tensor": [[4.39, -0.46, -0.27], [0.46, 4.0, 1.0], [0.19, 0.18, 3.38]]}, {"site": "P2", "mean": 4.17, "tensor": [[4.19, -0.61, -0.38], [0.46, 4.1, 0.07], [0.24, -0.38, 4.24]]}, {"site": "O1", "mean": -1.93, "tensor": [[-2.74, 1.59, 0.05], [1.25, -2.14, -0.1], [0.14, -0.14, -0.91]]}, {"site": "O2", "mean": -1.93, "tensor": [[-1.04, 0.03, -0.06], [0, -2.13, 1.38], [-0.1, 0.98, -2.63]]}, {"site": "O3", "mean": -1.55, "tensor": [[-1.32, -0.01, 0.09], [-0.12, -1.87, 0.31], [0.06, 0.34, -1.46]]}, {"site": "O4", "mean": -1.86, "tensor": [[-2.59, 1.16, -0.28], [1.18, -1.94, 0.27], [-0.24, 0.14, -1.03]]}, {"site": "O5", "mean": -1.92, "tensor": [[-2.76, -1.55, 0.45], [-1.21, -1.93, 0.34], [0.19, 0.2, -1.06]]}, {"site": "O6", "mean": -1.93, "tensor": [[-1.14, -0.01, 0.03], [-0.07, -1.21, -0.48], [-0.06, -0.31, -3.44]]}, {"site": "O7", "mean": -1.93, "tensor": [[-2.73, 1.33, 0.03], [1.3, -2.17, 0.01], [-0.22, 0.09, -0.9]]}, {"site": "O8", "mean": -1.39, "tensor": [[-1.0, 0.04, 0.23], [-0.05, -0.78, 0.05], [0.25, -0.03, -2.4]]}]}, "structure": {"cell": {"a": 5.105, "b": 11.981, "c": 12.77, "beta": 112.93}, "sites": [["Rb", "4e", 0.2041, 0.1229, 0.4646], ["W", "4e", 0.4142, 0.1059, 0.174], ["P", "4e", 0.1023, 0.7064, 0.8336], ["P", "4e", 0.1189, 0.0721, 0.8744], ["O", "4e", 0.0625, 0.2012, 0.1363], ["O", "4e", 0.0838, 0.1833, 0.8002], ["O", "4e", 0.1421, 0.6031, 0.9018], ["O", "4e", 0.1796, 0.5366, 0.639], ["O", "4e", 0.252, 0.5158, 0.3255], ["O", "4e", 0.2993, 0.1098, 0.9929], ["O", "4e", 0.3863, 0.7483, 0.3359], ["O", "4e", 0.4832, 0.6023, 0.1819]], "relaxed_in": "r²SCAN+U (U = 3 eV on W)", "starting_structure": "a calculated one from the Materials Project"}, "ground_state": {"method": "r²SCAN+U", "program": "dft", "energy_above_hull_meV_per_atom": 0, "magnetic_order": "ferromagnetic", "kind_of_order_is_decided_in_this_method": false}, "notes_on_the_results": {"notes": ["The remaining notes are on the crystal's structure and ground state.", "The magnetic order is undecided, since the lowest states are too close to rank with confidence.", "The gap depends on the order: in r²SCAN+U and on the same k-points, another state, with opposed spins and no net moment, has a gap that is 0.27 eV wider."]}, "run_times": {"this_property": ["HSE06 single point (48 atoms, 8 k-points, spin-polarised): 12 min on 16 vCPUs (Intel Xeon).", "HSE06 DFPT permittivity and Born charges with their ground state (48 atoms, 8 k-points, further k-points of its own for the field's response, spin-polarised): 22 min on 32 vCPUs (Intel Xeon).", "Together these used 15 vCPU-hours."]}}